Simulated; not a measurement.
{"material": "amorphous Ga₀.₅Hf₀.₅O₁.₅N₀.₁₇ on GaN", "family": "amorphous insulators on GaN and silicon carbide", "design": {"channel": "GaN", "host": "Hf", "guest": "Ga", "share": 0.5, "nitrogen": 0.1}, "what": "one periodic stack of amorphous Ga₀.₅Hf₀.₅O₁.₅N₀.₁₇ and GaN(0001), with two interfaces", "formula": "Ga142Hf22H18N128O74", "method": "Quenched from the melt with the learned potential PET-MAD, and partly relaxed in r²SCAN with the channel's inner planes held. The barriers use this stack's line-up, HSE06 edges for the channel, and dielectric-dependent PBE0 edges for the vibrating glass. The channel is two mirrored halves, whose backs are capped with hydrogen and face each other across a gap.", "check_against_measurements": {"summary": "Barriers for holes were compared with 18 photoemission values from three groups, mostly of simple oxides on GaN. A change of insulator within one group's values was 0.63 eV off, against 1.03 eV for predicting no change, but among the metal oxides alone it was hardly better than predicting no change. Barriers for electrons failed the same check (1.6 eV off, no better than no change), and oxynitrides, the interface's own dipole and the other properties are unchecked.", "properties": {"barrier for holes": {"bar": "missed, with an error in a change of 0.63 eV, where 0.5 was allowed and predicting no change gives 1.03", "least_change_taken_as_resolved": "0.65 eV"}}, "failed": {"barrier for electrons": "an error in a change of 1.63 eV, against a bar of 0.50 and 1.60 for predicting no change"}}, "known_limit": "Against 12 measured cases on GaN and SiC, ten of this method's conduction edges were within about 0.8 eV, as often high as low. MgO's was about 3 eV too low, and that of an oxide of Al and Ti 1.5 eV too high. So a change in the barrier for electrons between insulators was no better than predicting none.", "caveats": ["By our own rule, a cell is partly crystallised if its cations' strongest Bragg peak is over half a perfect crystal's. Glassy ones have 0.15 to 0.4 of it, and some lie between.", "The hybrid's gaps of these glasses can miss those of real films by about 2 eV either way. Silica's is 9.9 eV against a measured 8.9 (Afanas'ev and Stesmans, 2000), and MgO's barriers on GaN are 2.3 eV for holes and 0.1 for electrons, against a measured 1.2 and 2.8 (Supardan and colleagues, 2019)."], "against_photoemission": "This very pair wasn't compared. In the check's Ga₂O₃ on GaN, the insulator's conduction edge over the channel's valence edge is 0.38 eV below one group's measured value, and the barrier for holes is within 0.1 eV of one group's measured value. In the check's HfO₂ on GaN, the barrier for holes is 0.31 eV above the median of 2 series of measurements (whose values span 1.3 eV). Nitrogen moves the valence edge, and this design may miss by another amount.", "quench_ps": 13.8, "partly_crystallised": false, "strongest_bragg_peak_of_the_cations": 0.349, "barriers_ev": {"electrons": 1.145, "holes": 0.74}, "r2scan_gap_at_one_k_point_ev": 1.806, "largest_force_left_ev_angstrom": 0.074, "structure_from_learned_potential": {"lattice_angstrom": [[9.567, 5.524, 0.0], [-9.567, 5.524, 0.0], [0.0, 0.0, 46.243]], "sites_fractional": [["Ga", 0.9978, 0.4979, 0.6053], ["Ga", 0.1628, 0.8312, 0.6053], ["Ga", 0.994, 0.9919, 0.6073], ["Ga", 0.1616, 0.3298, 0.6093], ["Ga", 0.328, 0.6652, 0.6063], ["Ga", 0.3279, 0.1623, 0.6068], ["Ga", 0.4948, 0.4955, 0.6079], ["Ga", 0.663, 0.8289, 0.6051], ["Ga", 0.4953, 0.9969, 0.6067], ["Ga", 0.6634, 0.3267, 0.607], ["Ga", 0.8288, 0.6612, 0.6025], ["Ga", 0.8361, 0.1612, 0.6055], ["N", 0.1629, 0.6648, 0.592], ["N", 0.3309, 0.9972, 0.5921], ["N", 0.16, 0.1637, 0.5941], ["N", 0.3292, 0.4962, 0.5943], ["N", 0.496, 0.831, 0.5926], ["N", 0.4973, 0.3303, 0.5937], ["N", 0.6588, 0.6603, 0.5923], ["N", 0.83, 0.9938, 0.5918], ["N", 0.6662, 0.1619, 0.594], ["N", 0.8286, 0.4914, 0.592], ["N", 0.997, 0.8294, 0.5915], ["N", 0.9995, 0.3314, 0.5927], ["Ga", 0.1664, 0.6667, 0.5502], ["Ga", 0.3333, 0.9998, 0.5503], ["Ga", 0.1655, 0.1666, 0.5514], ["Ga", 0.3326, 0.4991, 0.5513], ["Ga", 0.4994, 0.8333, 0.5505], ["Ga", 0.4997, 0.3332, 0.5511], ["Ga", 0.6647, 0.6656, 0.5501], ["Ga", 0.8334, 0.9992, 0.5502], ["Ga", 0.6667, 0.1661, 0.5509], ["Ga", 0.8328, 0.498, 0.55], ["Ga", 0.0004, 0.8339, 0.5499], ["Ga", 0.0007, 0.3332, 0.5506], ["N", 0.0, 0.5, 0.5367], ["N", 0.1667, 0.8333, 0.5367], ["N", 0.0, 0.0, 0.5367], ["N", 0.1667, 0.3333, 0.5367], ["N", 0.3333, 0.6667, 0.5367], ["N", 0.3333, 0.1667, 0.5367], ["N", 0.5, 0.5, 0.5367], ["N", 0.6667, 0.8333, 0.5367], ["N", 0.5, 0.0, 0.5367], ["N", 0.6667, 0.3333, 0.5367], ["N", 0.8333, 0.6667, 0.5367], ["N", 0.8333, 0.1667, 0.5367], ["Ga", 0.0, 0.5, 0.4944], ["Ga", 0.1667, 0.8333, 0.4944], ["Ga", 0.0, 0.0, 0.4944], ["Ga", 0.1667, 0.3333, 0.4944], ["Ga", 0.3333, 0.6667, 0.4944], ["Ga", 0.3333, 0.1667, 0.4944], ["Ga", 0.5, 0.5, 0.4944], ["Ga", 0.6667, 0.8333, 0.4944], ["Ga", 0.5, 0.0, 0.4944], ["Ga", 0.6667, 0.3333, 0.4944], ["Ga", 0.8333, 0.6667, 0.4944], ["Ga", 0.8333, 0.1667, 0.4944], ["N", 0.1667, 0.6667, 0.4806], ["N", 0.3333, 1.0, 0.4806], ["N", 0.1667, 0.1667, 0.4806], ["N", 0.3333, 0.5, 0.4806], ["N", 0.5, 0.8333, 0.4806], ["N", 0.5, 0.3333, 0.4806], ["N", 0.6667, 0.6667, 0.4806], ["N", 0.8333, 1.0, 0.4806], ["N", 0.6667, 0.1667, 0.4806], ["N", 0.8333, 0.5, 0.4806], ["N", 0.0, 0.8333, 0.4806], ["N", 1.0, 0.3333, 0.4806], ["Ga", 0.1667, 0.6667, 0.4382], ["Ga", 0.3333, 1.0, 0.4382], ["Ga", 0.1667, 0.1667, 0.4382], ["Ga", 0.3333, 0.5, 0.4382], ["Ga", 0.5, 0.8333, 0.4382], ["Ga", 0.5, 0.3333, 0.4382], ["Ga", 0.6667, 0.6667, 0.4382], ["Ga", 0.8333, 1.0, 0.4382], ["Ga", 0.6667, 0.1667, 0.4382], ["Ga", 0.8333, 0.5, 0.4382], ["Ga", 0.0, 0.8333, 0.4382], ["Ga", 1.0, 0.3333, 0.4382], ["N", 0.0, 0.5, 0.4244], ["N", 0.1667, 0.8333, 0.4244], ["N", 0.0, 0.0, 0.4244], ["N", 0.1667, 0.3333, 0.4244], ["N", 0.3333, 0.6667, 0.4244], ["N", 0.3333, 0.1667, 0.4244], ["N", 0.5, 0.5, 0.4244], ["N", 0.6667, 0.8333, 0.4244], ["N", 0.5, 0.0, 0.4244], ["N", 0.6667, 0.3333, 0.4244], ["N", 0.8333, 0.6667, 0.4244], ["N", 0.8333, 0.1667, 0.4244], ["Ga", 0.0, 0.5, 0.3821], ["Ga", 0.1667, 0.8333, 0.3821], ["Ga", 0.0, 0.0, 0.3821], ["Ga", 0.1667, 0.3333, 0.3821], ["Ga", 0.3333, 0.6667, 0.3821], ["Ga", 0.3333, 0.1667, 0.3821], ["Ga", 0.5, 0.5, 0.3821], ["Ga", 0.6667, 0.8333, 0.3821], ["Ga", 0.5, 0.0, 0.3821], ["Ga", 0.6667, 0.3333, 0.3821], ["Ga", 0.8333, 0.6667, 0.3821], ["Ga", 0.8333, 0.1667, 0.3821], ["N", 0.1667, 0.6667, 0.3682], ["N", 0.3333, 1.0, 0.3682], ["N", 0.1667, 0.1667, 0.3682], ["N", 0.3333, 0.5, 0.3682], ["N", 0.5, 0.8333, 0.3682], ["N", 0.5, 0.3333, 0.3682], ["N", 0.6667, 0.6667, 0.3682], ["N", 0.8333, 1.0, 0.3682], ["N", 0.6667, 0.1667, 0.3682], ["N", 0.8333, 0.5, 0.3682], ["N", 0.0, 0.8333, 0.3682], ["N", 1.0, 0.3333, 0.3682], ["H", 0.3333, 1.0, 0.3462], ["H", 0.1667, 0.1667, 0.3462], ["H", 0.3333, 0.5, 0.3462], ["H", 0.5, 0.8333, 0.3462], ["H", 0.6667, 0.6667, 0.3462], ["H", 0.6667, 0.1667, 0.3462], ["H", 0.8333, 0.5, 0.3462], ["H", 0.0, 0.8333, 0.3462], ["H", 1.0, 0.3333, 0.3462], ["Ga", 0.9941, 0.4994, 0.0016], ["Ga", 0.1608, 0.83, 0.0016], ["Ga", 0.9965, 0.9999, 0.9988], ["Ga", 0.1642, 0.3361, 0.9997], ["Ga", 0.328, 0.6647, 0.9996], ["Ga", 0.3254, 0.1671, 0.9984], ["Ga", 0.4943, 0.4964, 0.9963], ["Ga", 0.6622, 0.8311, 0.0014], ["Ga", 0.4932, 0.9998, 0.0018], ["Ga", 0.6576, 0.3308, 0.0009], ["Ga", 0.826, 0.6652, 0.0011], ["Ga", 0.8289, 0.1649, 0.0028], ["N", 0.1626, 0.6642, 0.0147], ["N", 0.3265, 0.0002, 0.0138], ["N", 0.1605, 0.1674, 0.0129], ["N", 0.3309, 0.5002, 0.0132], ["N", 0.4948, 0.8324, 0.0137], ["N", 0.4903, 0.3312, 0.014], ["N", 0.6588, 0.6629, 0.0137], ["N", 0.8311, 0.9983, 0.0144], ["N", 0.6614, 0.165, 0.0147], ["N", 0.8262, 0.4982, 0.0141], ["N", 0.995, 0.8327, 0.0139], ["N", 0.9966, 0.3331, 0.0143], ["Ga", 0.1668, 0.6663, 0.0565], ["Ga", 0.3325, 0.0008, 0.0562], ["Ga", 0.1662, 0.1668, 0.0555], ["Ga", 0.334, 0.5001, 0.0554], ["Ga", 0.4992, 0.8328, 0.0562], ["Ga", 0.4981, 0.3335, 0.0557], ["Ga", 0.6648, 0.6651, 0.0559], ["Ga", 0.8338, 0.9995, 0.0564], ["Ga", 0.666, 0.1669, 0.0567], ["Ga", 0.8322, 0.4997, 0.0563], ["Ga", 0.9993, 0.8335, 0.0562], ["Ga", 0.0006, 0.3337, 0.0564], ["N", 0.0, 0.5, 0.07], ["N", 0.1667, 0.8333, 0.07], ["N", 0.0, 0.0, 0.07], ["N", 0.1667, 0.3333, 0.07], ["N", 0.3333, 0.6667, 0.07], ["N", 0.3333, 0.1667, 0.07], ["N", 0.5, 0.5, 0.07], ["N", 0.6667, 0.8333, 0.07], ["N", 0.5, 0.0, 0.07], ["N", 0.6667, 0.3333, 0.07], ["N", 0.8333, 0.6667, 0.07], ["N", 0.8333, 0.1667, 0.07], ["Ga", 0.0, 0.5, 0.1123], ["Ga", 0.1667, 0.8333, 0.1123], ["Ga", 0.0, 0.0, 0.1123], ["Ga", 0.1667, 0.3333, 0.1123], ["Ga", 0.3333, 0.6667, 0.1123], ["Ga", 0.3333, 0.1667, 0.1123], ["Ga", 0.5, 0.5, 0.1123], ["Ga", 0.6667, 0.8333, 0.1123], ["Ga", 0.5, 0.0, 0.1123], ["Ga", 0.6667, 0.3333, 0.1123], ["Ga", 0.8333, 0.6667, 0.1123], ["Ga", 0.8333, 0.1667, 0.1123], ["N", 0.1667, 0.6667, 0.1262], ["N", 0.3333, 1.0, 0.1262], ["N", 0.1667, 0.1667, 0.1262], ["N", 0.3333, 0.5, 0.1262], ["N", 0.5, 0.8333, 0.1262], ["N", 0.5, 0.3333, 0.1262], ["N", 0.6667, 0.6667, 0.1262], ["N", 0.8333, 1.0, 0.1262], ["N", 0.6667, 0.1667, 0.1262], ["N", 0.8333, 0.5, 0.1262], ["N", 0.0, 0.8333, 0.1262], ["N", 1.0, 0.3333, 0.1262], ["Ga", 0.1667, 0.6667, 0.1685], ["Ga", 0.3333, 1.0, 0.1685], ["Ga", 0.1667, 0.1667, 0.1685], ["Ga", 0.3333, 0.5, 0.1685], ["Ga", 0.5, 0.8333, 0.1685], ["Ga", 0.5, 0.3333, 0.1685], ["Ga", 0.6667, 0.6667, 0.1685], ["Ga", 0.8333, 1.0, 0.1685], ["Ga", 0.6667, 0.1667, 0.1685], ["Ga", 0.8333, 0.5, 0.1685], ["Ga", 0.0, 0.8333, 0.1685], ["Ga", 1.0, 0.3333, 0.1685], ["N", 0.0, 0.5, 0.1823], ["N", 0.1667, 0.8333, 0.1823], ["N", 0.0, 0.0, 0.1823], ["N", 0.1667, 0.3333, 0.1823], ["N", 0.3333, 0.6667, 0.1823], ["N", 0.3333, 0.1667, 0.1823], ["N", 0.5, 0.5, 0.1823], ["N", 0.6667, 0.8333, 0.1823], ["N", 0.5, 0.0, 0.1823], ["N", 0.6667, 0.3333, 0.1823], ["N", 0.8333, 0.6667, 0.1823], ["N", 0.8333, 0.1667, 0.1823], ["Ga", 0.0, 0.5, 0.2247], ["Ga", 0.1667, 0.8333, 0.2247], ["Ga", 0.0, 0.0, 0.2247], ["Ga", 0.1667, 0.3333, 0.2247], ["Ga", 0.3333, 0.6667, 0.2247], ["Ga", 0.3333, 0.1667, 0.2247], ["Ga", 0.5, 0.5, 0.2247], ["Ga", 0.6667, 0.8333, 0.2247], ["Ga", 0.5, 0.0, 0.2247], ["Ga", 0.6667, 0.3333, 0.2247], ["Ga", 0.8333, 0.6667, 0.2247], ["Ga", 0.8333, 0.1667, 0.2247], ["N", 0.1667, 0.6667, 0.2385], ["N", 0.3333, 1.0, 0.2385], ["N", 0.1667, 0.1667, 0.2385], ["N", 0.3333, 0.5, 0.2385], ["N", 0.5, 0.8333, 0.2385], ["N", 0.5, 0.3333, 0.2385], ["N", 0.6667, 0.6667, 0.2385], ["N", 0.8333, 1.0, 0.2385], ["N", 0.6667, 0.1667, 0.2385], ["N", 0.8333, 0.5, 0.2385], ["N", 0.0, 0.8333, 0.2385], ["N", 1.0, 0.3333, 0.2385], ["H", 0.3333, 1.0, 0.2606], ["H", 0.1667, 0.1667, 0.2606], ["H", 0.3333, 0.5, 0.2606], ["H", 0.5, 0.8333, 0.2606], ["H", 0.6667, 0.6667, 0.2606], ["H", 0.6667, 0.1667, 0.2606], ["H", 0.8333, 0.5, 0.2606], ["H", 0.0, 0.8333, 0.2606], ["H", 1.0, 0.3333, 0.2606], ["O", 0.0569, 0.443, 0.8049], ["Hf", 0.3564, 0.1767, 0.7267], ["O", 0.3308, 0.8267, 0.6929], ["N", 0.4802, 0.4909, 0.9558], ["O", 0.1014, 0.118, 0.9008], ["Ga", 0.1467, 0.0135, 0.9322], ["O", 0.4951, 0.8529, 0.917], ["Ga", 0.3299, 0.5063, 0.9412], ["N", 0.5738, 0.9878, 0.8076], ["O", 0.9978, 0.9886, 0.9585], ["Ga", 0.9857, 0.3366, 0.6646], ["O", 0.3038, 0.9914, 0.9176], ["O", 0.98, 0.4891, 0.9613], ["N", 0.6791, 0.0141, 0.6883], ["Ga", 0.8064, 0.148, 0.7152], ["Ga", 0.6218, 0.7734, 0.7527], ["Hf", 0.8228, 0.8265, 0.9347], ["N", 0.9535, 0.3064, 0.9063], ["O", 0.2356, 0.9183, 0.7906], ["Ga", 0.7617, 0.5988, 0.7316], ["O", 0.4486, 0.6605, 0.6957], ["N", 0.1674, 0.3476, 0.8547], ["Hf", 0.4199, 0.4691, 0.767], ["Hf", 0.307, 0.8151, 0.9334], ["O", 0.2777, 0.5224, 0.755], ["O", 0.1624, 0.3508, 0.6504], ["Ga", 0.6571, 0.0513, 0.8466], ["Hf", 0.8581, 0.4397, 0.8229], ["Ga", 0.1042, 0.4405, 0.8823], ["O", 0.6562, 0.8375, 0.645], ["Hf", 0.5049, 0.8353, 0.6717], ["O", 0.8473, 0.7841, 0.8523], ["Hf", 0.7723, 0.0776, 0.7846], ["O", 0.1448, 0.6692, 0.9118], ["Ga", 0.5374, 0.2915, 0.8389], ["O", 0.326, 0.683, 0.646], ["O", 0.4589, 0.1042, 0.7573], ["O", 0.7348, 0.8929, 0.808], ["O", 0.6027, 0.609, 0.7391], ["O", 0.6554, 0.3221, 0.6484], ["O", 0.7877, 0.2639, 0.7989], ["O", 0.9687, 0.1442, 0.8006], ["O", 0.4781, 0.1489, 0.6953], ["O", 0.4024, 0.1447, 0.8154], ["O", 0.6459, 0.2092, 0.8558], ["O", 0.7728, 0.4569, 0.7478], ["Hf", 0.0453, 0.7666, 0.776], ["Hf", 0.7599, 0.3448, 0.8908], ["Ga", 0.2001, 0.5859, 0.7855], ["O", 0.1545, 0.8018, 0.9619], ["Hf", 0.3277, 0.4628, 0.6793], ["O", 0.4786, 0.8054, 0.7454], ["Hf", 0.98, 0.9883, 0.7315], ["O", 0.3101, 0.1336, 0.6452], ["Ga", 0.6405, 0.1703, 0.674], ["O", 0.9963, 0.8311, 0.9181], ["O", 0.1254, 0.0742, 0.8378], ["O", 0.9509, 0.622, 0.8043], ["O", 0.5592, 0.8701, 0.8611], ["O", 0.6512, 0.1583, 0.9147], ["O", 0.7121, 0.4624, 0.8584], ["O", 0.9735, 0.1502, 0.7165], ["Ga", 0.2036, 0.1943, 0.8676], ["Hf", 0.9094, 0.9488, 0.8294], ["O", 0.5561, 0.332, 0.9076], ["O", 0.1801, 0.5208, 0.6938], ["Hf", 0.212, 0.0964, 0.7974], ["O", 0.7913, 0.9418, 0.7525], ["O", 0.7336, 0.1648, 0.7494], ["O", 0.483, 0.336, 0.7554], ["O", 0.6189, 0.3125, 0.9626], ["Ga", 0.6586, 0.485, 0.6615], ["O", 0.15, 0.824, 0.6458], ["Hf", 0.5233, 0.7651, 0.8205], ["O", 0.8238, 0.671, 0.9607], ["Hf", 0.6658, 0.0132, 0.9388], ["O", 0.9428, 0.4429, 0.8624], ["N", 0.3175, 0.537, 0.899], ["O", 0.8111, 0.6343, 0.6415], ["Hf", 0.9385, 0.7671, 0.6725], ["N", 0.5288, 0.6198, 0.8512], ["O", 0.8462, 0.0797, 0.8559], ["Ga", 0.7017, 0.6243, 0.866], ["O", 0.8349, 0.2957, 0.6897], ["O", 0.3959, 0.3048, 0.8609], ["O", 0.2715, 0.3206, 0.7963], ["O", 0.0151, 0.4984, 0.6453], ["O", 0.3393, 0.3395, 0.7081], ["O", 0.326, 0.6899, 0.8125], ["Hf", 0.4824, 0.1745, 0.9354], ["O", 0.6876, 0.8595, 0.9616], ["Ga", 0.4275, 0.0083, 0.7929], ["Hf", 0.9849, 0.6517, 0.9354], ["O", 0.8795, 0.1607, 0.6446], ["O", 0.1783, 0.1001, 0.7535], ["O", 0.0076, 0.9172, 0.7943], ["O", 0.7962, 0.9778, 0.9127], ["O", 0.9523, 0.9416, 0.6455], ["O", 0.8313, 0.1718, 0.9624], ["O", 0.1576, 0.3622, 0.9591], ["O", 0.1885, 0.0147, 0.7026], ["Ga", 0.109, 0.314, 0.815], ["O", 0.3036, 0.1445, 0.958], ["O", 0.5375, 0.6491, 0.7875], ["O", 0.8104, 0.5081, 0.9165], ["O", 0.9247, 0.7686, 0.743], ["N", 0.6683, 0.6657, 0.9065], ["O", 0.8731, 0.8837, 0.6957], ["Ga", 0.6186, 0.4974, 0.9305], ["O", 0.4906, 0.0007, 0.9607], ["O", 0.4929, 0.483, 0.6497], ["O", 0.7568, 0.5911, 0.6922], ["O", 0.1629, 0.6846, 0.757], ["O", 0.3245, 0.6643, 0.9593], ["O", 0.0444, 0.693, 0.6915], ["Ga", 0.984, 0.3332, 0.9462], ["Hf", 0.3007, 0.6839, 0.7257], ["Ga", 0.8215, 0.982, 0.6653], ["O", 0.4872, 0.0004, 0.6477], ["Ga", 0.3648, 0.4614, 0.8621], ["O", 0.6521, 0.3855, 0.8067], ["Hf", 0.5197, 0.717, 0.8913], ["Ga", 0.9319, 0.1323, 0.8928], ["Hf", 0.6493, 0.2894, 0.7681], ["Hf", 0.3025, 0.995, 0.6712], ["Ga", 0.1546, 0.6521, 0.6676]]}, "structure_after_r2scan": {"lattice_angstrom": [[9.567, 5.524, 0.0], [-9.567, 5.524, 0.0], [0.0, 0.0, 46.243]], "sites_fractional": [["Ga", 0.0028, 0.5011, 0.6053], ["Ga", 0.168, 0.8348, 0.6054], ["Ga", 0.999, 0.9953, 0.6074], ["Ga", 0.1675, 0.3331, 0.6097], ["Ga", 0.3338, 0.6693, 0.6062], ["Ga", 0.3332, 0.1658, 0.6067], ["Ga", 0.5004, 0.4984, 0.6084], ["Ga", 0.6683, 0.8326, 0.6055], ["Ga", 0.502, 0.0004, 0.6068], ["Ga", 0.6688, 0.3306, 0.6074], ["Ga", 0.8355, 0.666, 0.603], ["Ga", 0.8429, 0.1661, 0.6064], ["N", 0.1679, 0.6683, 0.592], ["N", 0.3365, 0.0003, 0.5923], ["N", 0.1649, 0.1667, 0.5941], ["N", 0.3349, 0.4997, 0.5946], ["N", 0.5018, 0.8346, 0.5925], ["N", 0.5027, 0.3339, 0.5937], ["N", 0.6644, 0.6636, 0.5928], ["N", 0.8349, 0.9979, 0.5921], ["N", 0.6724, 0.1662, 0.5941], ["N", 0.8335, 0.4955, 0.5921], ["N", 0.0024, 0.8332, 0.5915], ["N", 0.0054, 0.3351, 0.5928], ["Ga", 0.1669, 0.6671, 0.5503], ["Ga", 0.3339, 0.0001, 0.5505], ["Ga", 0.1659, 0.167, 0.5515], ["Ga", 0.3333, 0.4994, 0.5515], ["Ga", 0.5001, 0.8338, 0.5506], ["Ga", 0.5005, 0.3337, 0.5512], ["Ga", 0.6653, 0.6659, 0.5505], ["Ga", 0.8338, 0.9998, 0.5504], ["Ga", 0.6676, 0.1667, 0.5511], ["Ga", 0.8332, 0.4985, 0.5502], ["Ga", 0.0009, 0.8343, 0.5499], ["Ga", 0.0014, 0.3335, 0.5508], ["N", 0.0, 0.5, 0.5367], ["N", 0.1667, 0.8333, 0.5367], ["N", 0.0, 0.0, 0.5367], ["N", 0.1667, 0.3333, 0.5367], ["N", 0.3333, 0.6667, 0.5367], ["N", 0.3333, 0.1667, 0.5367], ["N", 0.5, 0.5, 0.5367], ["N", 0.6667, 0.8333, 0.5367], ["N", 0.5, 0.0, 0.5367], ["N", 0.6667, 0.3333, 0.5367], ["N", 0.8333, 0.6667, 0.5367], ["N", 0.8333, 0.1667, 0.5367], ["Ga", 0.0, 0.5, 0.4944], ["Ga", 0.1667, 0.8333, 0.4944], ["Ga", 0.0, 0.0, 0.4944], ["Ga", 0.1667, 0.3333, 0.4944], ["Ga", 0.3333, 0.6667, 0.4944], ["Ga", 0.3333, 0.1667, 0.4944], ["Ga", 0.5, 0.5, 0.4944], ["Ga", 0.6667, 0.8333, 0.4944], ["Ga", 0.5, 0.0, 0.4944], ["Ga", 0.6667, 0.3333, 0.4944], ["Ga", 0.8333, 0.6667, 0.4944], ["Ga", 0.8333, 0.1667, 0.4944], ["N", 0.1667, 0.6667, 0.4806], ["N", 0.3333, 1.0, 0.4806], ["N", 0.1667, 0.1667, 0.4806], ["N", 0.3333, 0.5, 0.4806], ["N", 0.5, 0.8333, 0.4806], ["N", 0.5, 0.3333, 0.4806], ["N", 0.6667, 0.6667, 0.4806], ["N", 0.8333, 1.0, 0.4806], ["N", 0.6667, 0.1667, 0.4806], ["N", 0.8333, 0.5, 0.4806], ["N", 0.0, 0.8333, 0.4806], ["N", 1.0, 0.3333, 0.4806], ["Ga", 0.1667, 0.6667, 0.4382], ["Ga", 0.3333, 1.0, 0.4382], ["Ga", 0.1667, 0.1667, 0.4382], ["Ga", 0.3333, 0.5, 0.4382], ["Ga", 0.5, 0.8333, 0.4382], ["Ga", 0.5, 0.3333, 0.4382], ["Ga", 0.6667, 0.6667, 0.4382], ["Ga", 0.8333, 1.0, 0.4382], ["Ga", 0.6667, 0.1667, 0.4382], ["Ga", 0.8333, 0.5, 0.4382], ["Ga", 0.0, 0.8333, 0.4382], ["Ga", 1.0, 0.3333, 0.4382], ["N", 0.0, 0.5, 0.4244], ["N", 0.1667, 0.8333, 0.4244], ["N", 0.0, 0.0, 0.4244], ["N", 0.1667, 0.3333, 0.4244], ["N", 0.3333, 0.6667, 0.4244], ["N", 0.3333, 0.1667, 0.4244], ["N", 0.5, 0.5, 0.4244], ["N", 0.6667, 0.8333, 0.4244], ["N", 0.5, 0.0, 0.4244], ["N", 0.6667, 0.3333, 0.4244], ["N", 0.8333, 0.6667, 0.4244], ["N", 0.8333, 0.1667, 0.4244], ["Ga", 0.0, 0.5, 0.3821], ["Ga", 0.1667, 0.8333, 0.3821], ["Ga", 0.0, 0.0, 0.3821], ["Ga", 0.1667, 0.3333, 0.3821], ["Ga", 0.3333, 0.6667, 0.3821], ["Ga", 0.3333, 0.1667, 0.3821], ["Ga", 0.5, 0.5, 0.3821], ["Ga", 0.6667, 0.8333, 0.3821], ["Ga", 0.5, 0.0, 0.3821], ["Ga", 0.6667, 0.3333, 0.3821], ["Ga", 0.8333, 0.6667, 0.3821], ["Ga", 0.8333, 0.1667, 0.3821], ["N", 0.1667, 0.6667, 0.3682], ["N", 0.3333, 1.0, 0.3682], ["N", 0.1667, 0.1667, 0.3682], ["N", 0.3333, 0.5, 0.3682], ["N", 0.5, 0.8333, 0.3682], ["N", 0.5, 0.3333, 0.3682], ["N", 0.6667, 0.6667, 0.3682], ["N", 0.8333, 1.0, 0.3682], ["N", 0.6667, 0.1667, 0.3682], ["N", 0.8333, 0.5, 0.3682], ["N", 0.0, 0.8333, 0.3682], ["N", 1.0, 0.3333, 0.3682], ["H", 0.3333, 1.0, 0.3462], ["H", 0.1667, 0.1667, 0.3462], ["H", 0.3333, 0.5, 0.3462], ["H", 0.5, 0.8333, 0.3462], ["H", 0.6667, 0.6667, 0.3462], ["H", 0.6667, 0.1667, 0.3462], ["H", 0.8333, 0.5, 0.3462], ["H", 0.0, 0.8333, 0.3462], ["H", 1.0, 0.3333, 0.3462], ["Ga", 0.9976, 0.5009, 0.0014], ["Ga", 0.1646, 0.8319, 0.0014], ["Ga", 0.0006, 0.0019, 0.9986], ["Ga", 0.1677, 0.3381, 0.9995], ["Ga", 0.3314, 0.6665, 0.9996], ["Ga", 0.3295, 0.1689, 0.9982], ["Ga", 0.4975, 0.4985, 0.9962], ["Ga", 0.6663, 0.8333, 0.0011], ["Ga", 0.4974, 0.0018, 0.0015], ["Ga", 0.661, 0.3324, 0.0009], ["Ga", 0.8298, 0.6671, 0.0009], ["Ga", 0.8327, 0.1667, 0.0026], ["N", 0.1656, 0.6657, 0.0146], ["N", 0.3305, 0.0019, 0.0136], ["N", 0.1644, 0.1695, 0.0128], ["N", 0.334, 0.5019, 0.0132], ["N", 0.4986, 0.8342, 0.0136], ["N", 0.4937, 0.3333, 0.0139], ["N", 0.6626, 0.6648, 0.0136], ["N", 0.835, 0.0004, 0.0144], ["N", 0.6652, 0.1667, 0.0147], ["N", 0.8299, 0.5, 0.014], ["N", 0.9988, 0.8346, 0.0139], ["N", 0.0001, 0.3349, 0.0142], ["Ga", 0.1671, 0.6665, 0.0564], ["Ga", 0.333, 0.001, 0.056], ["Ga", 0.1666, 0.1671, 0.0554], ["Ga", 0.3343, 0.5003, 0.0554], ["Ga", 0.4996, 0.8331, 0.056], ["Ga", 0.4983, 0.3337, 0.0556], ["Ga", 0.6652, 0.6653, 0.0557], ["Ga", 0.8342, 0.9998, 0.0563], ["Ga", 0.6663, 0.1669, 0.0566], ["Ga", 0.8327, 0.5, 0.0562], ["Ga", 0.9997, 0.8338, 0.056], ["Ga", 0.0009, 0.3339, 0.0564], ["N", 0.0, 0.5, 0.07], ["N", 0.1667, 0.8333, 0.07], ["N", 0.0, 0.0, 0.07], ["N", 0.1667, 0.3333, 0.07], ["N", 0.3333, 0.6667, 0.07], ["N", 0.3333, 0.1667, 0.07], ["N", 0.5, 0.5, 0.07], ["N", 0.6667, 0.8333, 0.07], ["N", 0.5, 0.0, 0.07], ["N", 0.6667, 0.3333, 0.07], ["N", 0.8333, 0.6667, 0.07], ["N", 0.8333, 0.1667, 0.07], ["Ga", 0.0, 0.5, 0.1123], ["Ga", 0.1667, 0.8333, 0.1123], ["Ga", 0.0, 0.0, 0.1123], ["Ga", 0.1667, 0.3333, 0.1123], ["Ga", 0.3333, 0.6667, 0.1123], ["Ga", 0.3333, 0.1667, 0.1123], ["Ga", 0.5, 0.5, 0.1123], ["Ga", 0.6667, 0.8333, 0.1123], ["Ga", 0.5, 0.0, 0.1123], ["Ga", 0.6667, 0.3333, 0.1123], ["Ga", 0.8333, 0.6667, 0.1123], ["Ga", 0.8333, 0.1667, 0.1123], ["N", 0.1667, 0.6667, 0.1262], ["N", 0.3333, 1.0, 0.1262], ["N", 0.1667, 0.1667, 0.1262], ["N", 0.3333, 0.5, 0.1262], ["N", 0.5, 0.8333, 0.1262], ["N", 0.5, 0.3333, 0.1262], ["N", 0.6667, 0.6667, 0.1262], ["N", 0.8333, 1.0, 0.1262], ["N", 0.6667, 0.1667, 0.1262], ["N", 0.8333, 0.5, 0.1262], ["N", 0.0, 0.8333, 0.1262], ["N", 1.0, 0.3333, 0.1262], ["Ga", 0.1667, 0.6667, 0.1685], ["Ga", 0.3333, 1.0, 0.1685], ["Ga", 0.1667, 0.1667, 0.1685], ["Ga", 0.3333, 0.5, 0.1685], ["Ga", 0.5, 0.8333, 0.1685], ["Ga", 0.5, 0.3333, 0.1685], ["Ga", 0.6667, 0.6667, 0.1685], ["Ga", 0.8333, 1.0, 0.1685], ["Ga", 0.6667, 0.1667, 0.1685], ["Ga", 0.8333, 0.5, 0.1685], ["Ga", 0.0, 0.8333, 0.1685], ["Ga", 1.0, 0.3333, 0.1685], ["N", 0.0, 0.5, 0.1823], ["N", 0.1667, 0.8333, 0.1823], ["N", 0.0, 0.0, 0.1823], ["N", 0.1667, 0.3333, 0.1823], ["N", 0.3333, 0.6667, 0.1823], ["N", 0.3333, 0.1667, 0.1823], ["N", 0.5, 0.5, 0.1823], ["N", 0.6667, 0.8333, 0.1823], ["N", 0.5, 0.0, 0.1823], ["N", 0.6667, 0.3333, 0.1823], ["N", 0.8333, 0.6667, 0.1823], ["N", 0.8333, 0.1667, 0.1823], ["Ga", 0.0, 0.5, 0.2247], ["Ga", 0.1667, 0.8333, 0.2247], ["Ga", 0.0, 0.0, 0.2247], ["Ga", 0.1667, 0.3333, 0.2247], ["Ga", 0.3333, 0.6667, 0.2247], ["Ga", 0.3333, 0.1667, 0.2247], ["Ga", 0.5, 0.5, 0.2247], ["Ga", 0.6667, 0.8333, 0.2247], ["Ga", 0.5, 0.0, 0.2247], ["Ga", 0.6667, 0.3333, 0.2247], ["Ga", 0.8333, 0.6667, 0.2247], ["Ga", 0.8333, 0.1667, 0.2247], ["N", 0.1667, 0.6667, 0.2385], ["N", 0.3333, 1.0, 0.2385], ["N", 0.1667, 0.1667, 0.2385], ["N", 0.3333, 0.5, 0.2385], ["N", 0.5, 0.8333, 0.2385], ["N", 0.5, 0.3333, 0.2385], ["N", 0.6667, 0.6667, 0.2385], ["N", 0.8333, 1.0, 0.2385], ["N", 0.6667, 0.1667, 0.2385], ["N", 0.8333, 0.5, 0.2385], ["N", 0.0, 0.8333, 0.2385], ["N", 1.0, 0.3333, 0.2385], ["H", 0.3333, 1.0, 0.2606], ["H", 0.1667, 0.1667, 0.2606], ["H", 0.3333, 0.5, 0.2606], ["H", 0.5, 0.8333, 0.2606], ["H", 0.6667, 0.6667, 0.2606], ["H", 0.6667, 0.1667, 0.2606], ["H", 0.8333, 0.5, 0.2606], ["H", 0.0, 0.8333, 0.2606], ["H", 1.0, 0.3333, 0.2606], ["O", 0.0658, 0.4508, 0.8043], ["Hf", 0.3696, 0.1755, 0.7278], ["O", 0.3408, 0.8337, 0.6919], ["N", 0.4851, 0.498, 0.9556], ["O", 0.1093, 0.1222, 0.9002], ["Ga", 0.1544, 0.0174, 0.932], ["O", 0.501, 0.8549, 0.9167], ["Ga", 0.3334, 0.5108, 0.9408], ["N", 0.5807, 0.9918, 0.8079], ["O", 0.0051, 0.9926, 0.9585], ["Ga", 0.006, 0.3517, 0.6662], ["O", 0.3111, 0.9956, 0.9174], ["O", 0.9852, 0.4921, 0.9611], ["N", 0.6942, 0.0229, 0.6888], ["Ga", 0.8183, 0.1561, 0.7163], ["Ga", 0.6183, 0.7727, 0.7527], ["Hf", 0.8298, 0.8301, 0.9346], ["N", 0.9604, 0.3088, 0.9058], ["O", 0.2416, 0.9243, 0.7921], ["Ga", 0.7696, 0.6035, 0.7322], ["O", 0.4545, 0.6629, 0.6953], ["N", 0.1746, 0.3501, 0.8538], ["Hf", 0.417, 0.4661, 0.7619], ["Hf", 0.3134, 0.8189, 0.9331], ["O", 0.2736, 0.5265, 0.7533], ["O", 0.1769, 0.356, 0.6506], ["Ga", 0.6608, 0.0529, 0.8468], ["Hf", 0.8716, 0.4468, 0.8223], ["Ga", 0.1124, 0.4427, 0.8817], ["O", 0.6648, 0.8445, 0.6453], ["Hf", 0.5169, 0.8423, 0.6729], ["O", 0.8547, 0.7881, 0.8513], ["Hf", 0.7766, 0.0823, 0.7847], ["O", 0.1514, 0.6741, 0.9118], ["Ga", 0.5502, 0.3007, 0.8387], ["O", 0.337, 0.6963, 0.6455], ["O", 0.4633, 0.1024, 0.7571], ["O", 0.7388, 0.8918, 0.8074], ["O", 0.6093, 0.6124, 0.7386], ["O", 0.6703, 0.3321, 0.6486], ["O", 0.7972, 0.2684, 0.799], ["O", 0.9727, 0.1483, 0.8005], ["O", 0.4968, 0.1607, 0.6952], ["O", 0.4166, 0.1565, 0.8143], ["O", 0.6524, 0.2125, 0.8561], ["O", 0.7786, 0.4584, 0.7472], ["Hf", 0.0535, 0.7751, 0.7764], ["Hf", 0.7712, 0.3485, 0.8903], ["Ga", 0.2088, 0.5942, 0.7848], ["O", 0.1611, 0.806, 0.9618], ["Hf", 0.34, 0.4665, 0.6804], ["O", 0.4772, 0.8066, 0.7436], ["Hf", 0.9813, 0.9923, 0.7355], ["O", 0.3239, 0.1453, 0.6451], ["Ga", 0.6586, 0.1804, 0.6744], ["O", 0.0034, 0.8356, 0.918], ["O", 0.132, 0.0761, 0.8369], ["O", 0.9606, 0.631, 0.8043], ["O", 0.5631, 0.8712, 0.8607], ["O", 0.6591, 0.1624, 0.9146], ["O", 0.7201, 0.4667, 0.8587], ["O", 0.9839, 0.1612, 0.7225], ["Ga", 0.2103, 0.197, 0.8667], ["Hf", 0.9149, 0.9528, 0.8285], ["O", 0.5597, 0.3361, 0.9076], ["O", 0.185, 0.5211, 0.6922], ["Hf", 0.2237, 0.1066, 0.7972], ["O", 0.7872, 0.9403, 0.7527], ["O", 0.7366, 0.1683, 0.7496], ["O", 0.4922, 0.3363, 0.7569], ["O", 0.6233, 0.3128, 0.9628], ["Ga", 0.6752, 0.4961, 0.6617], ["O", 0.1608, 0.8328, 0.6459], ["Hf", 0.5288, 0.7661, 0.8195], ["O", 0.8306, 0.6752, 0.9606], ["Hf", 0.672, 0.0158, 0.9383], ["O", 0.9523, 0.446, 0.8619], ["N", 0.3232, 0.5402, 0.8985], ["O", 0.8276, 0.6452, 0.6421], ["Hf", 0.953, 0.7786, 0.6741], ["N", 0.5362, 0.6234, 0.8506], ["O", 0.8523, 0.0803, 0.8556], ["Ga", 0.7099, 0.6292, 0.8655], ["O", 0.8509, 0.3041, 0.6904], ["O", 0.4024, 0.3086, 0.8599], ["O", 0.2747, 0.3252, 0.794], ["O", 0.0269, 0.5055, 0.6449], ["O", 0.3546, 0.36, 0.7134], ["O", 0.3325, 0.7023, 0.8118], ["Hf", 0.4905, 0.1784, 0.9349], ["O", 0.6949, 0.863, 0.9616], ["Ga", 0.4335, 0.0111, 0.7937], ["Hf", 0.9907, 0.6544, 0.935], ["O", 0.8938, 0.1713, 0.6452], ["O", 0.1893, 0.1008, 0.7531], ["O", 0.0137, 0.9291, 0.7918], ["O", 0.8032, 0.981, 0.9125], ["O", 0.9603, 0.9468, 0.6456], ["O", 0.8367, 0.1741, 0.9622], ["O", 0.162, 0.366, 0.959], ["O", 0.2124, 0.0228, 0.7021], ["Ga", 0.1158, 0.3191, 0.8139], ["O", 0.3108, 0.1476, 0.958], ["O", 0.5248, 0.644, 0.7855], ["O", 0.8203, 0.5111, 0.9156], ["O", 0.9311, 0.7717, 0.743], ["N", 0.6762, 0.6697, 0.9059], ["O", 0.8943, 0.9032, 0.697], ["Ga", 0.6182, 0.5009, 0.9293], ["O", 0.4972, 0.0021, 0.9606], ["O", 0.5044, 0.489, 0.6505], ["O", 0.7689, 0.6043, 0.6926], ["O", 0.1685, 0.6948, 0.7568], ["O", 0.3286, 0.6681, 0.9594], ["O", 0.0574, 0.6986, 0.6919], ["Ga", 0.9883, 0.3357, 0.9457], ["Hf", 0.2968, 0.6873, 0.7251], ["Ga", 0.833, 0.9911, 0.6656], ["O", 0.5034, 0.0094, 0.6476], ["Ga", 0.3721, 0.4647, 0.8612], ["O", 0.6682, 0.3953, 0.8068], ["Hf", 0.5255, 0.7201, 0.8908], ["Ga", 0.9395, 0.1348, 0.8924], ["Hf", 0.6564, 0.2943, 0.7686], ["Hf", 0.3224, 0.0068, 0.6705], ["Ga", 0.1663, 0.6635, 0.6662]]}, "definitions": "The barrier for holes is the channel's valence edge less the insulator's, and that for electrons is the insulator's conduction edge less the channel's. By our own rule, the glass's valence edge passes over one filled level for every 20 anions, which in oxides usually puts it 0.2 to 0.7 eV under the highest, and with nitrogen can put it further. Its conduction edge passes over up to as many empty levels that are spread over fewer than ten atoms.", "run_times": ["r²SCAN and HSE06 on the channel's crystal (4 atoms): 11 s on 16 vCPUs (Intel Xeon).", "melt, quench and vibrations of the glass with PET-MAD, 6 runs (112 atoms): 1,540 to 2,683 s each on 4 vCPUs (AMD EPYC, Intel Xeon).", "r²SCAN relaxation of the glass in the DFT code, 6 runs (112 atoms): 340 to 745 s each on 16 vCPUs (AMD EPYC, Intel Xeon).", "levels of the glass in the DFT code, once with HSE06 and twice with dielectric-dependent PBE0, 6 runs (112 atoms): 468 to 1,020 s each on 16 vCPUs (AMD EPYC).", "melt and quench of the insulator on the channel with PET-MAD, 10 runs (294 atoms): 734 to 3,215 s each on 16 vCPUs (AMD EPYC, Intel Xeon).", "r²SCAN relaxation of the stack in the DFT code, 10 runs (384 atoms): 381 to 881 s each on 16 vCPUs (AMD EPYC, Intel Xeon)."]}